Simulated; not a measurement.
{"formula": "LaIrCuZn", "space_group": "R3m", "property": "Mössbauer parameters", "of": {"nucleus": "193Ir"}, "method": {"name": "r²SCAN", "program": "dft", "known_error": "These runs use's own PAW data, which differ from the ground state's."}, "notes": ["Spin–orbit coupling is left out, which can move the gradients at and beside Ir. In our tests it moved some heavy elements' by next to nothing, and Bi's in Bi₂Se₃ by over half."], "values": {"sites": {"Ir": {"isomer_shift_mm_per_s": 1.25, "quadrupole_splitting_mm_per_s": 3.97, "Vzz_1e21_V_per_m2": 25.8, "asymmetry": 0, "Vzz_axis": "along c"}}}, "structure": {"cell": {"a": 4.32, "c": 14.748}, "sites": [["La", "3a", 0, 0, 0], ["Ir", "3a", 0, 0, 0.2044], ["Cu", "3a", 0, 0, 0.8057], ["Zn", "3a", 0, 0, 0.5116]], "relaxed_in": "r²SCAN", "starting_structure": "a calculated one from the Alexandria database"}, "ground_state": {"method": "r²SCAN", "program": "dft", "energy_above_hull_meV_per_atom": 73, "magnetic_order": "none"}, "notes_on_the_results": {"notes": ["The parameters are for atoms at rest. Velocities are for the γ ray of 73 keV. The splitting has the sign of eQVzz, for the ground level's tabulated quadrupole moment Q of +751 mb (Stone, IAEA, INDC(NDS)-0833, 2021).", "By Löwdin's projections in the DFT code, Ir's d orbitals hold 8.39 electrons, and dxy + dx²−y² − (dxz + dyz)/2 − dz² is −0.05, with z along the axis of Vzz. These counts move charge from anions to cations, so they compare only between sites with like neighbours, and to about 0.03 electron. A positive imbalance makes Vzz more positive, but uneven p orbitals, which aren't counted, often outweigh it.", "The isomer shift is against Ir metal, from the density at the nucleus by a straight line that is fitted to the measured shifts of 7 sites. So few sites make the known error itself unsure, and five of them are complex ions, which we calculated in salts of our own choice."]}, "run_times": {"this_property": ["r²SCAN single point with electric field gradients (4 atoms, 16,000 k-points): 5.2 min on 4 vCPUs (Intel Xeon).", "r²SCAN single point with electric field gradients on a coarser k-mesh as a check (4 atoms, 5,400 k-points): 1.9 min on 4 vCPUs (Intel Xeon).", "r²SCAN single point (4 atoms, 2,700 k-points): 34 s on 4 vCPUs (AMD EPYC).", "Together these used 31 vCPU-minutes."]}}